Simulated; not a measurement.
{"formula": "CsLi6TaO6", "space_group": "R-3m", "property": "spin–orbit splittings at the band edges", "method": {"name": "r²SCAN with spin–orbit coupling", "program": "dft", "known_error": "In our tests on 11 semiconductors with no atom heavier than tellurium, r²SCAN's split-off energies were typically 5% under the measured ones (in Carrier and Wei, arXiv:cond-mat/0403409), while its gaps are usually too narrow, and its spin splittings have had only one test against measurement (Sakano et al., arXiv:1205.3005)."}, "notes": ["The bands, and so the gap, were made self-consistent with spin–orbit coupling, with no atom moved.", "The crystal has an inversion, which with time reversal keeps every level twofold, so no band's spins are split.", "Coordinates of k are in the reciprocal axes of the conventional cell.", "The remaining notes are on the crystal's structure and ground state.", "In a wide-gap oxide of Ti, V, Nb, Ta, Mo or W, the gap in r²SCAN is typically 0 to 15% below the measured edge of absorption, by our tests."], "values": {"r²SCAN_gap_without_the_coupling_eV": 4.88, "r²SCAN_gap_with_the_coupling_eV": 4.81, "valence_top_at": "Γ", "conduction_bottom_at": "zone-boundary point k = (0.5, 0.5, 0)", "valence_spin_splitting_meV": 0, "valence_spin_splitting_coefficient_α_eV_Å": 0, "conduction_spin_splitting_meV": 0, "conduction_spin_splitting_coefficient_α_eV_Å": 0}, "structure": {"cell": {"a": 8.326, "c": 7.35}, "sites": [["Cs", "3a", 0, 0, 0], ["Li", "18g", 0.3419, 0, 0.5], ["Ta", "3b", 0, 0, 0.5], ["O", "18h", 0.1175, 0.8825, 0.6498]], "relaxed_in": "r²SCAN", "starting_structure": "a calculated one, made by putting other elements into a structure from the Materials Project or the Crystallography Open Database and relaxing it with the learned potential PET-OMat"}, "ground_state": {"method": "r²SCAN", "program": "dft", "energy_above_hull_meV_per_atom": 8, "magnetic_order": "none"}, "notes_on_the_results": {"notes": ["Without the coupling, neither edge is a threefold level that lies clear of the other bands, so no split-off energy is given."]}, "run_times": {"this_property": ["r²SCAN+SOC single point with band energies (14 atoms, 80 k-points, with a search for the band edges over many further k-points): 16 s on 16 vCPUs (Intel Xeon)."]}}